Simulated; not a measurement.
{"formula": "Sr2Au7In2", "space_group": "C2/m", "property": "Mössbauer parameters", "of": {"nucleus": "197Au"}, "method": {"name": "r²SCAN", "program": "dft", "known_error": "Those of linear gold(I) were 11 to 38% too small, and those of square-planar gold(III) up to 1.9 mm/s off, most of all where the measured one is near zero."}, "notes": ["Spin–orbit coupling is left out, which can move the gradients at and beside Au and In. In our tests it moved some heavy elements' by next to nothing, and Bi's in Bi₂Se₃ by over half.", "The line was fitted to shifts from −1.47 to +2.45 mm/s, so one outside that range may be further off."], "values": {"sites": {"Au1": {"isomer_shift_mm_per_s": null, "quadrupole_splitting_mm_per_s": 3.47, "Vzz_1e21_V_per_m2": 31.7, "asymmetry": 0.45, "Vzz_axis": "at 84° to its shortest bond (to Au)"}, "Au2": {"isomer_shift_mm_per_s": null, "quadrupole_splitting_mm_per_s": 2.02, "Vzz_1e21_V_per_m2": 19.0, "asymmetry": 0.01, "Vzz_axis": "at 78° to its shortest bond (to In)"}, "Au3": {"isomer_shift_mm_per_s": null, "quadrupole_splitting_mm_per_s": -2.01, "Vzz_1e21_V_per_m2": -19.0, "asymmetry": 0.09, "Vzz_axis": "at 30° to its shortest bond (to In)"}}}, "structure": {"cell": {"a": 10.657, "b": 9.397, "c": 5.668, "beta": 117.49}, "sites": [["Sr", "4g", 0, 0.2269, 0], ["Au", "2c", 0, 0, 0.5], ["Au", "4i", 0.264, 0, 0.0192], ["Au", "8j", 0.1617, 0.247, 0.6529], ["In", "4i", 0.3038, 0, 0.5491]], "relaxed_in": "r²SCAN", "starting_structure": "a calculated one from the Alexandria database"}, "ground_state": {"method": "r²SCAN", "program": "dft", "energy_above_hull_meV_per_atom": 59, "magnetic_order": "none"}, "notes_on_the_results": {"notes": ["The parameters are for atoms at rest. Velocities are for the γ ray of 77.3 keV. The splitting has the sign of eQVzz, for the ground level's tabulated quadrupole moment Q of +547 mb (Stone, IAEA, INDC(NDS)-0833, 2021). A site's number counts its element's sites in the structure's order.", "At Au1 the isomer shift comes out as +2.52 mm/s.", "At Au2 the isomer shift comes out as +2.36 mm/s.", "At Au3 the isomer shift comes out as +3.07 mm/s.", "By Löwdin's projections in the DFT code, Au1's d orbitals hold 9.71 electrons, and dxy + dx²−y² − (dxz + dyz)/2 − dz² is −0.03, with z along the axis of Vzz; Au2's d orbitals hold 9.72 electrons, and dxy + dx²−y² − (dxz + dyz)/2 − dz² is −0.03, with z along the axis of Vzz; Au3's d orbitals hold 9.70 electrons, and dxy + dx²−y² − (dxz + dyz)/2 − dz² is +0.04, with z along the axis of Vzz. These counts move charge from anions to cations, so they compare only between sites with like neighbours, and to about 0.03 electron. A positive imbalance makes Vzz more positive, but uneven p orbitals, which aren't counted, often outweigh it.", "The isomer shift is against a source in Pt, from the density at the nucleus by a straight line that is fitted to the measured shifts of 12 sites. It misses those by nearly a fifth of their range, so the shift isn't given as a value."]}, "run_times": {"this_property": ["r²SCAN single point with electric field gradients (11 atoms, 792 k-points): 31 s on 16 vCPUs (Intel Xeon).", "r²SCAN single point with electric field gradients on a coarser k-mesh as a check (11 atoms, 384 k-points): 1.7 min on 4 vCPUs (Intel Xeon).", "r²SCAN single point (11 atoms, 384 k-points): 26 s on 16 vCPUs (AMD EPYC).", "Together these used 22 vCPU-minutes."]}}